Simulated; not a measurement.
{"formula": "TiPdBi", "space_group": "I4/mmm", "property": "orbital make-up of the electronic states", "method": {"name": "r²SCAN, with Löwdin's projections of the states", "program": "our DFT code", "known_error": "In our tests on 61 crystals, our DFT code and VASP agreed within 0.05 eV on a centre and 1 point on a share nine times in ten, but another choice of orbitals often changes a share by 10 to 60% of itself, and typically moves a centre by 0.1 eV, or by 0.3 for an early metal's d and 0.7 for a metal's p."}, "notes": ["Our DFT code projects the states on free atoms' orbitals, made orthogonal by Löwdin's method, and our own script averages over energy, so counts and shares are approximate.", "A shell's centre is the mean energy of the middle 80% of its filled states, over all its element's atoms, and its marks are the means around their 10% and 90% points. Its count includes its share of the bonds, so a formally empty shell has one too.", "Energies are from the Fermi level, and states are counted down to −12 eV, or −17 for Ti 3d, Bi 6s and Bi 6p. A shell may have gaps between its marks, so its centre is a mean and needn't be a level. Weight in a distant band can pull a mark far out, and the centre too.", "Densities of states are of both spins, and are converged to about 5%, except beside narrow peaks and in dips. Those at the Fermi level are averaged over about 0.1 eV, so beside a steep edge they take in its tail.", "The rest of the states lies in shells that aren't named, such as most elements' outer s, or in no orbital, as between the atoms. Most metals' empty p shells aren't projected on, so their neighbours' counts and shares take in part of that weight.", "These states are calculated without spin–orbit coupling, which would split Bi 6p.", "The remaining notes are on the crystal's structure and ground state.", "r²SCAN can give a metal moments that are too large, or that the real one lacks, and can choose the wrong order."], "structure": {"cell": {"a": 4.149, "c": 14.116}, "sites": [["Ti", "4c", 0, 0.5, 0], ["Pd", "4e", 0, 0, 0.1293], ["Bi", "4e", 0, 0, 0.3416]], "relaxed_in": "r²SCAN", "starting_structure": "a calculated one from the Alexandria database"}, "values": {"filled_shells": {"Ti 3d": {"electrons_per_atom": 2.9, "centre_eV": -1.77, "lower_mark_eV": -4.3, "upper_mark_eV": -0.3}, "Pd 4d": {"electrons_per_atom": 9.3, "centre_eV": -3.36, "lower_mark_eV": -4.4, "upper_mark_eV": -1.8}, "Bi 6s": {"electrons_per_atom": 1.8, "centre_eV": -10.98, "lower_mark_eV": -11.9, "upper_mark_eV": -5.0}, "Bi 6p": {"electrons_per_atom": 3.4, "centre_eV": -3.08, "lower_mark_eV": -5.2, "upper_mark_eV": -0.7}}, "states_at_the_fermi_level_per_eV_per_atom": 0.61, "mean_states_per_eV_per_atom_in_ranges_from_the_fermi_level": {"−1.5 to 0 eV": 0.77, "−0.3 to 0 eV": 0.69, "0 to 0.3 eV": 0.57, "0 to 1.5 eV": 0.7}, "shares_at_the_fermi_level_percent": {"Ti 3d": 50, "Bi 6p": 24, "Pd 4d": 16, "Bi 6s": 2, "the rest": 8}, "states_at_the_fermi_level_per_eV_per_atom_of_its_element": {"Ti 3d": 0.92, "Pd 4d": 0.29, "Bi 6s": 0.031, "Bi 6p": 0.44}}, "ground_state": {"method": "r²SCAN", "program": "our DFT code", "energy_above_hull_meV_per_atom": 5, "magnetic_order": "ferromagnetic"}, "notes_on_the_results": {"notes": ["Within 1.5 eV of the Fermi level the density of states, per eV and atom and averaged over about 0.1 eV, is highest (0.97) at −1.00 eV. Within 1.5 eV of the Fermi level it is lowest (0.57) at +0.10 eV."]}, "run_times": {"this_property": ["Our DFT code, r²SCAN single point with density of states (6 atoms, 9×9×9 k-mesh, 17×17×17 k-mesh for the density of states, spin-polarised): 37 s on 16 vCPUs (AMD EPYC)."]}}